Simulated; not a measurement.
{"formula": "Y3PtIn3Si2", "space_group": "P-62m", "property": "Bader charges", "method": {"name": "r²SCAN, with Bader's analysis of the density", "program": "our DFT code", "known_error": "In our tests on over 100 crystals, our DFT code's and VASP's mean charges of an element differed by 0.01 e in the median, and by about 0.3 e at most, in perchlorates, where our DFT code's match a calculation with all the electrons."}, "notes": ["A Bader charge is not an oxidation state: in a salt it's usually smaller, and in an alloy it also counts how the atoms share the space.", "Our own script averages the atoms' charges, and gives any maximum of the density on a bond between two like atoms of a non-metal or metalloid to those atoms.", "Electrons between the atoms, as in an electride, count as an atom's unless the density has a maximum there.", "The values leave out spin–orbit coupling."], "values": {"mean_charges_e": {"Y": 1.6, "Pt": -1.72, "In": 0.01, "Si": -1.56}, "mean_basin_volumes_Å3": {"Y": 16.4, "Pt": 26.0, "In": 21.7, "Si": 27.3}}, "structure": {"cell": {"a": 7.233, "c": 4.307}, "sites": [["Y", "3f", 0.41, 0, 0], ["Pt", "1a", 0, 0, 0], ["In", "3g", 0.7516, 0, 0.5], ["Si", "2d", "1/3", "2/3", 0.5]], "relaxed_in": "r²SCAN", "starting_structure": "a calculated one from the Alexandria database"}, "ground_state": {"method": "r²SCAN", "program": "our DFT code", "energy_above_hull_meV_per_atom": 80, "magnetic_order": "none"}, "run_times": {"this_property": ["Our DFT code, r²SCAN single point with Bader charges (9 atoms, 588 k-points): 50 s on 4 vCPUs (Intel Xeon)."]}}